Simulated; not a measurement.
{"formula": "C24H22CuN4O8", "space_group": "P-1", "property": "magnetic ground state among collinear orders", "method": {"name": "r²SCAN+rVV10", "program": "dft", "known_error": "On insulators without a U in our tests, it told rightly whether a magnet has a net moment or is an antiferromagnet in 124 of 135, missed measured ordered moments by 0.4 μB on average, and gave an order to 9 of 22 that really have none. Its competing phases and elements may have used any of our builds. Put on one zero, their energies agreed within 0.13 meV per atom in nine of ten, but about one magnetic run in fifty ended in another state."}, "notes": ["The moments are spins alone, and a site's is that within a sphere whose radius is about 0.4 of its atom's shortest bond.", "A label such as N1 counts that element's sites, in the structure's order.", "r²SCAN binds monovalent Cu in oxides too weakly against divalent Cu and the metal, by about 0.1 eV for each Cu atom in our test against measurement. So it makes Cu₂O unstable against CuO and Cu, though the real one is stable.", "Without a U, the gap in r²SCAN+rVV10 of a compound with moments on an open d shell can be several times too narrow."], "caution": "Some of these results are doubtful; see the notes after them.", "values": {"magnetic_order": "ferromagnetic", "kind_of_order_is_decided_in_this_method": false, "net_moment_μB_per_formula_unit": 1.0, "magnetisation_T": 0.021, "site_moments_μB": {"N1": 0.05, "Cu": 0.66, "O1": 0.07}}, "structure": {"cell": {"a": 7.198, "b": 8.552, "c": 9.65, "alpha": 96.21, "beta": 93.51, "gamma": 107.32}, "sites": [["N", "2i", 0.2642, 0.1012, 0.9519], ["N", "2i", 0.4583, 0.8852, 0.1338], ["H", "2i", 0.1249, 0.6736, 0.9495], ["H", "2i", 0.1306, 0.4305, 0.2927], ["H", "2i", 0.1614, 0.5897, 0.1044], ["H", "2i", 0.1734, 0.828, 0.3621], ["H", "2i", 0.2309, 0.5115, 0.9446], ["H", "2i", 0.2652, 0.0827, 0.5381], ["H", "2i", 0.2872, 0.9111, 0.7953], ["H", "2i", 0.3667, 0.3001, 0.7442], ["H", "2i", 0.3624, 0.586, 0.7204], ["H", "2i", 0.3683, 0.3296, 0.0915], ["H", "2i", 0.3567, 0.9212, 0.1881], ["Cu", "1a", 0, 0, 0], ["C", "2i", 0.1327, 0.1187, 0.2745], ["C", "2i", 0.1912, 0.2438, 0.4021], ["C", "2i", 0.1845, 0.403, 0.3913], ["C", "2i", 0.2243, 0.6232, 0.0076], ["C", "2i", 0.2579, 0.2063, 0.5296], ["C", "2i", 0.2478, 0.5262, 0.5054], ["C", "2i", 0.2477, 0.6975, 0.4932], ["C", "2i", 0.3165, 0.3287, 0.6447], ["C", "2i", 0.3136, 0.4883, 0.6326], ["C", "2i", 0.3531, 0.0257, 0.8629], ["C", "2i", 0.4035, 0.2449, 0.0143], ["C", "2i", 0.4216, 0.7452, 0.0384], ["O", "2i", 0.0543, 0.1613, 0.1686], ["O", "2i", 0.1643, 0.9819, 0.2721], ["O", "2i", 0.174, 0.7129, 0.3677], ["O", "2i", 0.3088, 0.812, 0.5877]], "relaxed_in": "r²SCAN+rVV10", "starting_structure": "a measured one from the Crystallography Open Database"}, "ground_state": {"method": "r²SCAN+rVV10", "program": "dft", "energy_above_hull_meV_per_atom": 179}, "notes_on_the_results": {"notes": ["The magnetic order is undecided, since the lowest states are too close to rank with confidence. One of them has opposed spins and no net moment, and the values are for another. The spins lie 7.2 Å or more apart and hardly couple, so they would be paramagnetic at all but the lowest temperatures.", "This is the lowest state found from 13 collinear starts. With the full k-points, and relaxed only where that promised a gain, the best other state, in which the share of Cu–Cu pairs that are opposed is all at 7.20 Å, all at 8.55 Å and all at 9.65 Å, lies within 0.1 meV per Cu of it."]}}